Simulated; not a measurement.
{"material": "amorphous SiO₂/largely crystalline HfO₂ with an oxide layer of 50% P and 50% V, at 10.9×10¹⁴ cations/cm²", "family": "thinner and thicker dipole layers between amorphous silica and largely crystalline hafnia", "design": {"dopant": "P", "codopant": "V", "share": 50, "cations": 12}, "added_cations_1e14_per_cm2": {"P": 5.44, "V": 5.44}, "method": "Learned potentials made this structure. NEP89 quenched the two films, and PET-MAD relaxed them, and then, with every mass set to 25 u, melted the middle of the stack at 5000 K, held it at 3200 K for 4.5 ps, cooled it to 1400 K in 9 ps and then to 100 K, and relaxed it. r²SCAN at 500 eV (PAW, Γ point, dipole correction) then relaxed it for up to 12 steps, towards 0.12 eV/Å. Atoms tagged 0 stayed where the potentials put them, and those tagged 2 moved as one body. The undoped stacks' and crystalline oxides' values were calculated beforehand in the DFT code, with the same PAW files. A threshold shift is the vacuum step of a blank, which is the same stack with a layer of HfO₂, less this stack's. In trials with P alone, at eight cations a cell, no chain of bonds joined the silica to the hafnia in 3 of 16 cells. The shift of such a cell is that of two separate faces with the oxide between them, and not of a bonded gate stack. The blank's layer has as many cations as this one. What HSE06 adds to the blank is taken from a blank with eight. No cell was tested for whether bonds still join the silica to the hafnia.", "check_against_measurements": "At this dose the method failed its check. With La, Al and Y, mean shifts from the blank were 0.37 V off, where predicting no shift gives 0.29, though the three came out in the measured order. From the stack with no layer, which wasn't the check's zero, they were 0.20 V off. The measured values were interpolated or scaled from other doses, and the other elements and quantities are unchecked at this one. No measured shift was compared for P. No measured shift was compared for V.", "limits": "There is no silicon channel, gate metal or fixed charge, and the layer was put at the interface by hand. The potentials have no explicit long-range electrostatics. PET-MAD's energies favour large dipoles more than r²SCAN's do, so it probably exaggerates differences between layers. The slab's free faces can set its gap. The melt's height is fixed by an assumed volume for each oxide, which the added thickness mostly repeats.", "note": "This is one small glass. Its step scatters from glass to glass by 0.6 to 1.2 V, depending on the layer, so only the mean of many is a prediction. A state's shares are as the DFT code divides it among the atoms, and another division would give other shares.", "zero_of_the_shifts": "The blank only adds HfO₂ to HfO₂, which should shift nothing, yet its vacuum step lies 0.41 ± 0.05 V from that of the stack with no layer, for an unknown cause. So the zero of these shifts is unsure by about that much, and those from the blank were mostly more negative than the measured ones.", "r2SCAN": {"vacuum_step_hafnia_less_silica_eV": -0.411, "slab_gap_eV": 1.792, "highest_filled_state_shares": {"O": 0.93, "Si": 0.0, "Hf": 0.06, "P": 0.0, "V": 0.01}, "lowest_empty_state_shares": {"O": 0.27, "Si": 0.0, "Hf": 0.02, "P": 0.01, "V": 0.7}, "threshold_shift_V": -0.151, "largest_force_left_eV_per_angstrom": 0.08, "dopants": {"P": {"effective_coordination_number": 3.91, "oxygen_bond_angstrom": 1.534, "share_of_its_oxygens_on_Si": 0.22, "share_of_its_oxygens_on_Hf": 0.35}, "V": {"effective_coordination_number": 3.85, "oxygen_bond_angstrom": 1.717, "share_of_its_oxygens_on_Si": 0.08, "share_of_its_oxygens_on_Hf": 0.56}}, "Si_O_Si_bridges": 44, "oxygens_on_one_Si": 8, "O_O_bonds": 0}, "structure_from_the_learned_potentials": {"cell_angstrom": [10.5, 10.5, 32.0], "elements": "O O Si Si Si O O O Si O O Si O O Si O Si O Si Si O O O O O Si O Si O O O O Si O Si Si O O Si O O O O Si O O O O O O Si O O Si O O O O O O Si O Si O Si Si O O O Si Si O O O O O O O Hf O O Hf O Hf O Hf Hf O Hf O Hf Hf O O Hf O O O Hf O O O O O O Hf O O Hf O O Hf O O Hf O Hf O Hf O Hf Hf Hf O Hf O Hf O O O Hf O O O O O O O O O Hf O O Hf O O O P P O P O O O V O O V O O O O V O V O O V O O O O P O O O V O O P O P O O O O", "tags": "111000111001100110111010000111100000001000100111101011110011111010111000221111211121221112211211222122211221112111112111122122111212121122111112111111111111111111111111111111111111111111", "positions_angstrom": [[4.766, 8.641, 10.324], [9.738, 0.531, 10.589], [0.675, 6.016, 11.042], [5.177, 0.056, 6.794], [10.236, 8.836, 7.18], [8.065, 0.122, 8.493], [7.198, 3.274, 14.983], [0.936, 9.628, 12.135], [5.714, 0.403, 12.363], [1.141, 4.42, 7.573], [4.697, 5.555, 5.613], [1.533, 3.01, 11.678], [9.357, 0.048, 13.157], [2.021, 5.082, 5.208], [1.091, 3.98, 6.007], [1.434, 6.979, 12.077], [0.674, 8.651, 15.846], [6.965, 6.523, 6.756], [9.039, 9.945, 9.618], [4.67, 4.149, 9.228], [1.141, 6.219, 9.483], [5.476, 10.496, 8.357], [7.963, 6.82, 9.089], [4.266, 1.364, 6.394], [8.49, 2.088, 6.764], [3.159, 6.142, 5.739], [2.283, 10.496, 5.423], [4.894, 10.188, 9.817], [0.867, 4.465, 11.516], [1.882, 2.465, 10.194], [3.234, 4.862, 9.328], [9.384, 10.019, 6.384], [2.674, 8.983, 5.937], [4.204, 9.258, 6.514], [2.622, 1.268, 6.407], [8.585, 3.684, 6.42], [8.774, 4.814, 7.6], [2.877, 6.382, 7.326], [2.913, 1.63, 9.297], [6.706, 0.15, 6.187], [2.934, 7.616, 5.055], [1.292, 8.655, 6.768], [7.52, 6.998, 15.953], [8.154, 0.487, 6.915], [1.854, 2.555, 5.828], [8.342, 8.835, 10.606], [4.244, 2.577, 9.057], [5.652, 9.302, 12.617], [5.498, 4.541, 10.578], [9.471, 7.399, 6.987], [5.905, 5.584, 11.756], [7.084, 4.106, 5.829], [7.14, 6.562, 11.484], [10.455, 0.407, 12.044], [5.865, 0.566, 10.77], [1.366, 8.203, 14.444], [10.009, 3.853, 5.574], [5.543, 4.683, 7.977], [5.654, 5.257, 15.374], [9.644, 6.474, 11.067], [8.309, 7.202, 10.6], [4.731, 6.646, 12.102], [1.682, 8.373, 12.853], [2.164, 1.002, 7.966], [4.604, 8.261, 11.928], [2.068, 5.464, 8.389], [0.628, 1.855, 12.354], [3.401, 0.289, 10.038], [5.189, 6.92, 21.218], [8.352, 6.4, 7.619], [6.032, 5.204, 6.503], [10.206, 9.215, 8.76], [9.32, 3.348, 25.3], [1.814, 10.208, 24.682], [6.01, 8.905, 16.98], [4.46, 0.398, 16.91], [2.292, 6.642, 20.858], [1.758, 1.453, 17.455], [3.256, 8.609, 25.13], [9.249, 3.009, 18.187], [7.817, 4.398, 23.288], [8.882, 8.382, 21.476], [9.898, 8.692, 26.945], [5.955, 3.818, 24.052], [1.844, 1.614, 26.607], [3.025, 1.572, 24.944], [8.147, 2.31, 16.561], [5.063, 5.797, 23.946], [3.843, 5.328, 21.442], [4.074, 3.39, 25.096], [8.631, 1.429, 25.096], [0.385, 0.068, 23.066], [0.005, 8.538, 22.803], [6.755, 4.764, 25.841], [5.853, 0.08, 23.919], [1.596, 1.714, 23.257], [9.71, 7.042, 25.059], [7.157, 7.755, 26.872], [5.882, 6.628, 25.92], [9.492, 10.451, 21.391], [9.825, 10.183, 24.805], [1.449, 3.564, 24.807], [1.925, 8.66, 26.76], [6.702, 2.009, 24.518], [2.02, 9.132, 19.457], [0.571, 6.935, 26.52], [1.668, 6.824, 24.822], [1.916, 10.106, 21.722], [8.971, 5.082, 21.546], [2.542, 5.193, 23.059], [1.837, 5.039, 26.83], [4.587, 2.12, 21.328], [0.885, 10.311, 15.749], [10.282, 2.15, 15.977], [3.726, 1.816, 18.065], [7.651, 9.002, 23.215], [8.664, 5.252, 25.061], [10.082, 3.271, 21.428], [1.208, 3.555, 22.621], [4.297, 1.324, 23.21], [1.322, 7.007, 22.695], [2.968, 5.185, 25.121], [0.456, 3.397, 26.501], [5.042, 7.753, 14.818], [8.327, 8.552, 25.467], [9.84, 1.432, 26.788], [6.159, 7.469, 23.009], [2.822, 3.411, 21.301], [9.327, 1.532, 23.243], [7.324, 10.345, 25.464], [1.064, 7.368, 19.233], [9.861, 5.222, 26.841], [7.669, 3.531, 20.588], [5.341, 8.4, 24.683], [7.389, 6.846, 24.533], [2.972, 8.056, 23.25], [3.886, 6.775, 26.182], [4.252, 0.033, 25.368], [6.509, 1.284, 21.951], [10.426, 5.297, 23.027], [8.347, 1.774, 21.472], [7.189, 8.792, 20.306], [5.227, 3.877, 22.123], [0.632, 10.282, 26.394], [1.97, 5.761, 18.329], [9.984, 0.375, 17.633], [8.469, 0.599, 15.413], [0.551, 1.034, 16.65], [6.042, 4.143, 14.476], [7.815, 6.709, 21.93], [3.632, 2.281, 13.692], [8.742, 5.465, 19.347], [9.742, 8.812, 19.443], [5.048, 2.298, 19.404], [8.072, 3.989, 18.904], [9.18, 6.441, 14.097], [5.307, 9.332, 22.197], [5.52, 8.634, 20.578], [8.295, 0.931, 19.554], [4.282, 5.058, 19.484], [4.781, 3.186, 14.319], [7.815, 8.598, 14.069], [5.712, 7.217, 16.114], [10.275, 6.83, 20.882], [9.686, 0.028, 19.35], [9.564, 8.364, 15.756], [4.375, 1.211, 12.838], [7.884, 10.394, 14.077], [2.915, 3.175, 12.6], [6.053, 10.45, 15.019], [7.036, 1.038, 13.004], [6.327, 4.614, 13.021], [8.573, 7.494, 14.905], [6.969, 3.8, 17.636], [2.765, 1.772, 14.741], [0.758, 0.783, 19.826], [3.562, 5.259, 17.99], [4.676, 9.244, 19.385], [3.59, 3.687, 17.298], [5.864, 10.379, 16.52], [6.833, 0.877, 17.223], [1.995, 10.424, 20.262], [4.434, 6.565, 17.216], [1.081, 8.008, 17.248], [3.23, 8.7, 12.612], [3.168, 0.864, 19.96]]}, "structure_after_r2SCAN": {"cell_angstrom": [10.5, 10.5, 32.0], "elements": "O O Si Si Si O O O Si O O Si O O Si O Si O Si Si O O O O O Si O Si O O O O Si O Si Si O O Si O O O O Si O O O O O O Si O O Si O O O O O O Si O Si O Si Si O O O Si Si O O O O O O O Hf O O Hf O Hf O Hf Hf O Hf O Hf Hf O O Hf O O O Hf O O O O O O Hf O O Hf O O Hf O O Hf O Hf O Hf O Hf Hf Hf O Hf O Hf O O O Hf O O O O O O O O O Hf O O Hf O O O P P O P O O O V O O V O O O O V O V O O V O O O O P O O O V O O P O P O O O O", "tags": "111000111001100110111010000111100000001000100111101011110011111010111000221111211121221112211211222122211221112111112111122122111212121122111112111111111111111111111111111111111111111111", "positions_angstrom": [[4.776, 8.682, 10.358], [9.733, 0.553, 10.577], [0.672, 6.059, 11.045], [5.177, 0.056, 6.794], [10.236, 8.836, 7.18], [8.065, 0.122, 8.493], [7.111, 3.382, 15.019], [0.889, 9.654, 12.137], [5.683, 0.507, 12.359], [1.141, 4.42, 7.573], [4.697, 5.555, 5.613], [1.508, 3.05, 11.667], [9.317, 0.123, 13.155], [2.021, 5.082, 5.208], [1.091, 3.98, 6.007], [1.41, 7.014, 12.11], [0.61, 8.786, 15.869], [6.965, 6.523, 6.756], [9.044, 9.956, 9.615], [4.672, 4.166, 9.236], [1.156, 6.241, 9.486], [5.476, 10.496, 8.357], [7.967, 6.826, 9.086], [4.266, 1.364, 6.394], [8.49, 2.088, 6.764], [3.159, 6.142, 5.739], [2.283, 10.496, 5.423], [4.895, 10.219, 9.824], [0.835, 4.5, 11.498], [1.874, 2.485, 10.193], [3.229, 4.864, 9.323], [9.384, 10.019, 6.384], [2.674, 8.983, 5.937], [4.204, 9.258, 6.514], [2.622, 1.268, 6.407], [8.585, 3.684, 6.42], [8.774, 4.814, 7.6], [2.877, 6.382, 7.326], [2.907, 1.648, 9.3], [6.706, 0.15, 6.187], [2.934, 7.616, 5.055], [1.292, 8.655, 6.768], [7.437, 7.166, 16.011], [8.154, 0.487, 6.915], [1.854, 2.555, 5.828], [8.328, 8.857, 10.596], [4.241, 2.592, 9.062], [5.595, 9.416, 12.656], [5.468, 4.6, 10.593], [9.471, 7.399, 6.987], [5.883, 5.644, 11.77], [7.084, 4.106, 5.829], [7.133, 6.592, 11.478], [10.425, 0.446, 12.045], [5.854, 0.624, 10.764], [1.316, 8.31, 14.476], [10.009, 3.853, 5.574], [5.543, 4.683, 7.977], [5.591, 5.41, 15.373], [9.643, 6.52, 11.064], [8.3, 7.227, 10.595], [4.738, 6.727, 12.149], [1.647, 8.423, 12.879], [2.164, 1.002, 7.966], [4.584, 8.337, 11.965], [2.068, 5.464, 8.389], [0.609, 1.892, 12.345], [3.398, 0.309, 10.041], [5.03, 7.245, 21.268], [8.352, 6.4, 7.619], [6.032, 5.204, 6.503], [10.206, 9.215, 8.76], [9.171, 3.658, 25.355], [1.665, 10.518, 24.736], [5.951, 9.102, 17.032], [4.456, 0.639, 16.932], [2.146, 6.916, 20.914], [1.698, 1.551, 17.478], [3.107, 8.918, 25.184], [9.236, 3.187, 18.259], [7.668, 4.698, 23.338], [8.729, 8.677, 21.546], [9.749, 9.002, 26.999], [5.812, 4.115, 24.112], [1.695, 1.923, 26.661], [2.876, 1.882, 24.998], [8.142, 2.5, 16.601], [4.913, 6.107, 23.982], [3.716, 5.639, 21.536], [3.924, 3.7, 25.15], [8.482, 1.739, 25.15], [0.23, 0.373, 23.124], [-0.149, 8.842, 22.871], [6.606, 5.074, 25.895], [5.708, 0.39, 23.989], [1.432, 2.019, 23.315], [9.562, 7.352, 25.113], [7.008, 8.065, 26.926], [5.733, 6.938, 25.974], [9.348, 10.75, 21.433], [9.676, 10.493, 24.859], [1.3, 3.874, 24.861], [1.776, 8.97, 26.814], [6.545, 2.315, 24.592], [1.862, 9.387, 19.523], [0.422, 7.244, 26.574], [1.519, 7.134, 24.876], [1.755, 10.405, 21.775], [8.844, 5.389, 21.604], [2.39, 5.504, 23.114], [1.688, 5.349, 26.884], [4.452, 2.424, 21.391], [0.779, 10.448, 15.779], [10.257, 2.326, 16.0], [3.648, 1.986, 18.126], [7.501, 9.312, 23.257], [8.515, 5.562, 25.115], [9.947, 3.568, 21.497], [1.072, 3.856, 22.68], [4.151, 1.643, 23.265], [1.173, 7.321, 22.759], [2.819, 5.494, 25.175], [0.307, 3.706, 26.555], [4.931, 7.926, 14.898], [8.178, 8.861, 25.521], [9.691, 1.741, 26.842], [6.004, 7.779, 23.062], [2.693, 3.701, 21.381], [9.158, 1.823, 23.29], [7.175, 10.655, 25.518], [0.93, 7.599, 19.304], [9.712, 5.532, 26.896], [7.579, 3.834, 20.583], [5.192, 8.71, 24.737], [7.235, 7.164, 24.583], [2.824, 8.365, 23.298], [3.737, 7.085, 26.236], [4.103, 0.342, 25.422], [6.381, 1.606, 22.012], [10.272, 5.6, 23.094], [8.214, 2.074, 21.513], [7.034, 9.091, 20.372], [5.095, 4.177, 22.175], [0.483, 10.591, 26.448], [1.874, 5.989, 18.416], [9.86, 0.59, 17.657], [8.435, 0.784, 15.402], [0.473, 1.178, 16.68], [5.972, 4.271, 14.509], [7.664, 7.003, 21.975], [3.596, 2.386, 13.694], [8.779, 5.716, 19.338], [9.58, 9.079, 19.497], [4.95, 2.505, 19.458], [8.086, 4.24, 18.916], [9.044, 6.541, 14.138], [5.156, 9.656, 22.238], [5.362, 8.956, 20.624], [8.141, 1.189, 19.599], [4.16, 5.281, 19.579], [4.695, 3.33, 14.341], [7.736, 8.733, 14.114], [5.634, 7.416, 16.188], [10.129, 7.124, 20.961], [9.538, 0.289, 19.397], [9.502, 8.482, 15.761], [4.373, 1.359, 12.817], [7.843, 10.534, 14.095], [2.869, 3.264, 12.599], [6.03, 10.61, 15.05], [7.004, 1.151, 13.0], [6.289, 4.685, 13.041], [8.484, 7.625, 14.942], [7.018, 4.039, 17.61], [2.735, 1.83, 14.722], [0.607, 1.045, 19.855], [3.451, 5.458, 18.076], [4.532, 9.568, 19.414], [3.459, 3.878, 17.413], [5.84, 10.578, 16.552], [6.838, 1.053, 17.242], [1.84, 10.69, 20.31], [4.392, 6.729, 17.291], [0.994, 8.19, 17.298], [3.194, 8.752, 12.629], [3.014, 1.133, 20.015]]}, "run_times": ["melt and quench of 2 cells with the learned potential PET-MAD, 64 runs (186 atoms): 2,482 to 6,458 s each on 4 vCPUs (AMD EPYC, Intel Xeon).", "r²SCAN relaxation, 127 runs (186 atoms): 178 to 1,046 s each on 16 vCPUs (AMD EPYC, Intel Xeon).", "HSE06 single point, 4 runs (186 atoms): 775 to 1,343 s each on 16 vCPUs (AMD EPYC, Intel Xeon)."]}